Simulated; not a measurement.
{"formula": "CoSeS", "space_group": "P2_13", "property": "orbital make-up of the electronic states", "method": {"name": "r²SCAN, with Löwdin's projections of the states", "program": "our DFT code", "known_error": "In our tests on 61 crystals, our DFT code and VASP agreed within 0.05 eV on a centre and 1 point on a share nine times in ten, but another choice of orbitals often changes a share by 10 to 60% of itself, and typically moves a centre by 0.1 eV, or by 0.3 for an early metal's d and 0.7 for a metal's p."}, "notes": ["Our DFT code projects the states on free atoms' orbitals, made orthogonal by Löwdin's method, and our own script averages over energy, so counts and shares are approximate.", "A shell's centre is the mean energy of the middle 80% of its filled states, over all its element's atoms, and its marks are the means around their 10% and 90% points. Its count includes its share of the bonds, so a formally empty shell has one too.", "Energies are from the Fermi level, and states are counted down to −12 eV, or −17 for Se 4p and S 3p. A shell may have gaps between its marks, so its centre is a mean and needn't be a level. Weight in a distant band can pull a mark far out, and the centre too.", "Densities of states are of both spins, and are converged to about 5%, except beside narrow peaks and in dips. Those at the Fermi level are averaged over about 0.1 eV, so beside a steep edge they take in its tail.", "The rest of the states lies in shells that aren't named, such as most elements' outer s, or in no orbital, as between the atoms. Most metals' empty p shells aren't projected on, so their neighbours' counts and shares take in part of that weight.", "These states are calculated without spin–orbit coupling, which would split Se 4p.", "The remaining notes are on the crystal's structure and ground state.", "Without a U, r²SCAN can turn an insulating sulfide or selenide with moments into a metal, as r²SCAN did GaV₄S₈ in our tests, though most such metals had no gap in HSE06 either.", "r²SCAN can give a metal moments that are too large, or that the real one lacks, and can choose the wrong order."], "caution": "The crystal's structure or ground state is in some doubt; see the notes after the results.", "structure": {"cell": {"a": 5.709}, "sites": [["Co", "4a", 0.0092, 0.0092, 0.0092], ["Se", "4a", 0.3832, 0.3832, 0.3832], ["S", "4a", 0.613, 0.613, 0.613]], "relaxed_in": "r²SCAN", "starting_structure": "a calculated one from the Materials Project"}, "values": {"filled_shells": {"Co 3d": {"electrons_per_atom": 7.8, "centre_eV": -2.14, "lower_mark_eV": -4.6, "upper_mark_eV": -1.1}, "Se 4p": {"electrons_per_atom": 4.2, "centre_eV": -4.86, "lower_mark_eV": -8.2, "upper_mark_eV": -2.1}, "S 3p": {"electrons_per_atom": 4.4, "centre_eV": -5.08, "lower_mark_eV": -7.9, "upper_mark_eV": -2.3}}, "states_at_the_fermi_level_per_eV_per_atom": 0.29, "mean_states_per_eV_per_atom_in_ranges_from_the_fermi_level": {"−1.5 to 0 eV": 0.64, "−0.3 to 0 eV": 0.19, "0 to 0.3 eV": 0.42, "0 to 1.5 eV": 0.46}, "shares_at_the_fermi_level_percent": {"Co 3d": 45, "Se 4p": 32, "S 3p": 17, "the rest": 6}, "states_at_the_fermi_level_per_eV_per_atom_of_its_element": {"Co 3d": 0.4, "Se 4p": 0.28, "S 3p": 0.15}}, "ground_state": {"method": "r²SCAN", "program": "our DFT code", "energy_above_hull_meV_per_atom": 24, "magnetic_order": "ferromagnetic"}, "notes_on_the_results": {"notes": ["Within 1.5 eV of the Fermi level the density of states, per eV and atom and averaged over about 0.1 eV, is highest (1.96) at −1.30 eV. It stays above half of that from −2.43 to −1.18 eV, which reaches beyond those 1.5 eV. Within 1.5 eV of the Fermi level it is lowest (0.15) at −0.15 eV.", "The remaining notes are on the crystal's structure and ground state.", "The Co ions lie on a symmetry axis and, by a rough count from the net moment, may have their d level partly filled, and no run started from a Jahn–Teller distortion that alternates from ion to ion. So r²SCAN could have missed a gap that needs such a distortion, or an order of the orbitals or charges."]}, "run_times": {"this_property": ["Our DFT code, r²SCAN single point with density of states (12 atoms, 6×6×6 k-mesh, 12×12×12 k-mesh for the density of states, spin-polarised): 79 s on 16 vCPUs (Intel Xeon)."]}}